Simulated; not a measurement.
{"formula": "Zn3GaAlSe6", "space_group": "R3", "property": "large polarons", "method": {"name": "r²SCAN, by Fröhlich's model and Feynman's solution of it, from the band masses, the Born charges and the vibrations at Γ", "program": "dft", "known_error": "In our tests on six simple semiconductors and halides, the electrons' coupling lay within 20% of the value that follows from measurements in five (listed by Devreese, arXiv:cond-mat/0004497) and was half of it in CuCl (whose measured phonon we took from memory), and holes, edges of d or f bands and compounds of Pb, Bi or Po weren't tested."}, "notes": ["Spin–orbit coupling is left out. Where an edge is made of the levels of Se, other than s levels, it can change that carrier's mass severalfold, and the other values change with the mass.", "Masses are in electron masses, at the polar phonons' energy from each band edge, and α is the Fröhlich coupling. The model leaves out short-range forces, which can trap a carrier whatever its α.", "Here k is in the reciprocal vectors of the cell that is given.", "The remaining notes are on the crystal's structure and ground state.", "The gap in r²SCAN is typically 20 to 30% too narrow, by our tests."], "caution": "Some of these results are doubtful; see the notes after them.", "structure": {"cell": {"a": 6.867, "c": 19.354}, "sites": [["Zn", "9b", 0.0057, 0.3154, 0], ["Ga", "3a", 0, 0, 0.1647], ["Al", "3a", 0, 0, 0.5006], ["Se", "3a", 0, 0, 0.2907], ["Se", "3a", 0, 0, 0.6261], ["Se", "3a", 0, 0, 0.9478], ["Se", "9b", 0.0005, 0.3363, 0.127]], "relaxed_in": "r²SCAN", "starting_structure": "a calculated one, made by putting other elements into a structure from the Materials Project or the Crystallography Open Database and relaxing it with the learned potential PET-OMat"}, "values": {"electron_frohlich_coupling": 0.517, "electron_polaron_binding_meV": 15, "electron_polaron_mass_m_e": 0.2, "hole_frohlich_coupling": 1.46, "hole_polaron_binding_meV": 44, "hole_polaron_mass_m_e": 1.5, "mean_longitudinal_polar_phonon_meV": 29}, "ground_state": {"method": "r²SCAN", "program": "dft", "energy_above_hull_meV_per_atom": 22, "magnetic_order": "none"}, "notes_on_the_results": {"notes": ["ε∞ is 6.12 and ε₀ is 9.24, and 1/ε∞ − 1/ε₀, as a mean over directions, is 0.0550. The longitudinal polar modes that screen most lie between 15 and 45 meV.", "Electrons, at Γ: the conductivity mass is 0.18, and α uses ⟨√m⟩² = 0.18. Summed over the polar modes, α is 0.52, and with a mean phonon of 29 meV the length √(ħ/2mω) is 26.6 Å. The polaron is bound by 15.3 meV, and its mass is 0.20.", "Holes, at a point near k = (0.02, 0.11, 0): the conductivity mass is 0.97, and α uses ⟨√m⟩² = 1.5. Summed over the polar modes, α is 1.46, and with a mean phonon of 29 meV the length √(ħ/2mω) is 9.3 Å. The polaron is bound by 44.0 meV, and its mass is 1.5. With the band's anisotropy, the coupling is taken to add to the polaron's mass as α = 2.27 would in a round band. By direction and band, the masses run from about 0.37 to 5.6 or more, so one mass stands for them only roughly. At Γ the valence bands are within 0.02 eV of this edge, which a parabola with that conductivity mass wouldn't be, so the holes' values are rough."]}, "run_times": {"this_property": ["r²SCAN DFPT Γ-point phonons, permittivity and Born charges with their ground state (11 atoms, 4×4×4 k-mesh, further k-points of its own for the field's response): 84 s on 16 vCPUs (AMD EPYC).", "r²SCAN single point with band energies, 2 runs (11 atoms, 50 k-points): 20 s (bands at 77 k-points) and 38 s (bands at 393 k-points) on 16 vCPUs.", "r²SCAN single point with band energies (11 atoms, 50 k-points, bands at 1 k-point): 14 s on 4 vCPUs (Intel Xeon).", "Together these used 39 vCPU-minutes."]}}